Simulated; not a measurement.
{"formula": "TaN", "space_group": "I4_1md", "property": "Seebeck coefficient against doping and temperature", "of": {"carriers": "holes"}, "method": {"name": "Boltzmann equation at a constant relaxation time, on r²SCAN's bands with spin–orbit coupling", "program": "The DFT code and BoltzTraP2 26.3.1", "known_error": "In our tests on 18 doped crystals with gaps under 1 eV in r²SCAN, it missed 76 measured coefficients by 24 μV/K in the median, and nine in ten by under 100."}, "notes": ["BoltzTraP2 interpolated the bands from 612 k-points that symmetry leaves distinct, and misses further points near the edges by about 1 meV.", "The undoped values hang on the gap, and the coefficient above all on the assumption that electrons and holes have the same relaxation time. At 300 K they hold only for a perfect crystal, since a real one's defects can outnumber so few carriers. At 300 K the coefficient can be tens of μV/K off, since the sums count no state over 18 kT from the Fermi level.", "Each mass is that of one parabolic band with as many holes and the same conductivity or Seebeck coefficient. Those are of the holes alone, and count the undoped crystal's own among them.", "The values without an axis are for grains of all orientations side by side.", "While one sign of carrier conducts, the coefficient depends on how the relaxation time changes with energy, and not on its length. The second set of values has scattering in proportion to the density of states, which in doped crystals missed measurements by more, nearly always falling short, and sometimes had the wrong sign.", "Doping only moves the Fermi level in the static crystal's bands, which is crude at 10²¹ per cm³. Phonon drag and polarons are left out, and whether the crystal can be so doped or so heated isn't calculated.", "The remaining notes are on the crystal's structure and ground state.", "With spin–orbit coupling a gap in r²SCAN is usually too narrow, so it needn't be nearer the real one than the gap without."], "caution": "Some of these results are doubtful; see the notes after them.", "values": {"net_doping_per_cm3": [1e+18, 1e+19, 1e+20, 1e+21], "seebeck_coefficient_microvolt_per_K": {"300 K": [328, 149, 47, null], "600 K": [399, 238, 103, null], "900 K": [163, 281, 164, 104]}, "seebeck_coefficient_with_scattering_by_density_of_states_microvolt_per_K": {"300 K": [271, 102, 11, null], "600 K": [355, 173, 29, null], "900 K": [295, 218, 59, -36]}, "seebeck_coefficient_by_axis_microvolt_per_K": {"a": {"300 K": [327, 148, 46, null], "600 K": [401, 236, 101, null], "900 K": [185, 282, 162, 104]}, "c": {"300 K": [332, 153, 51, null], "600 K": [388, 244, 109, null], "900 K": [83, 275, 170, 102]}}, "conductivity_over_relaxation_time_1e18_per_ohm_m_s": {"300 K": [0.16, 1.5, 12, null], "600 K": [0.15, 1.4, 11, null], "900 K": [0.51, 1.3, 9.7, 55]}, "conductivity_over_relaxation_time_by_axis_1e18_per_ohm_m_s": {"a": {"300 K": [0.2, 1.9, 14, null], "600 K": [0.18, 1.7, 13, null], "900 K": [0.6, 1.5, 12, 65]}, "c": {"300 K": [0.087, 0.84, 7.0, null], "600 K": [0.086, 0.78, 6.7, null], "900 K": [0.34, 0.76, 6.0, 35]}}, "undoped_seebeck_coefficient_microvolt_per_K": {"300 K": 384, "600 K": 178, "900 K": 106}, "undoped_seebeck_coefficient_with_scattering_by_density_of_states_microvolt_per_K": {"300 K": 847, "600 K": 444, "900 K": 301}, "undoped_seebeck_coefficient_by_axis_microvolt_per_K": {"a": {"300 K": 479, "600 K": 224, "900 K": 133}, "c": {"300 K": 59, "600 K": 22, "900 K": 13}}, "undoped_conductivity_over_relaxation_time_1e18_per_ohm_m_s": {"300 K": 9.9e-05, "600 K": 0.046, "900 K": 0.47}, "undoped_conductivity_over_relaxation_time_by_axis_1e18_per_ohm_m_s": {"a": {"300 K": 0.00011, "600 K": 0.053, "900 K": 0.55}, "c": {"300 K": 6.7e-05, "600 K": 0.031, "900 K": 0.32}}, "undoped_carriers_of_each_sign_per_cm3": {"300 K": 440000000000000.0, "600 K": 2.3e+17, "900 K": 2.8e+18}, "fermi_level_below_the_valence_band_top_eV": {"300 K": [-0.03, 0.05, 0.23, null], "600 K": [-0.12, 0.01, 0.21, null], "900 K": [-0.16, -0.06, 0.16, 0.47]}, "conductivity_mass_in_electron_masses": {"300 K": [0.18, 0.18, 0.24, null], "600 K": [0.2, 0.21, 0.26, null], "900 K": [0.24, 0.24, 0.29, 0.51]}, "seebeck_mass_in_electron_masses": {"300 K": [0.27, 0.28, 0.34, null], "600 K": [0.3, 0.31, 0.4, null], "900 K": [0.37, 0.38, 0.5, 1.2]}, "highest_power_factor_over_relaxation_time_1e10_W_per_m_K2_s": {"300 K": 8.3, "600 K": 31, "900 K": 59}, "doping_at_that_power_factor_per_cm3": {"300 K": 8e+20, "600 K": 9e+20, "900 K": 1e+21}, "seebeck_coefficient_at_that_power_factor_microvolt_per_K": {"300 K": 39, "600 K": 74, "900 K": 104}, "with_a_coefficient_of_at_least_100_microvolt_per_K": {"highest_power_factor_over_relaxation_time_1e10_W_per_m_K2_s": {"300 K": 3.4, "600 K": 12}, "doping_at_that_power_factor_per_cm3": {"300 K": 1e+19, "600 K": 1e+20}, "seebeck_coefficient_at_that_power_factor_microvolt_per_K": {"300 K": 137, "600 K": 101}}, "gap_of_these_bands_eV": 0.52}, "structure": {"cell": {"a": 2.901, "c": 10.239}, "sites": [["Ta", "4a", 0, 0, 0], ["N", "4a", 0, 0, 0.4185]], "relaxed_in": "r²SCAN", "starting_structure": "a calculated one from the Alexandria database"}, "ground_state": {"method": "r²SCAN", "program": "dft", "energy_above_hull_meV_per_atom": 60, "magnetic_order": "none"}, "notes_on_the_results": {"notes": ["The undoped crystal's own electrons and holes change the coefficient by 10 μV/K or more up to 10¹⁸ per cm³ at 600 K and up to 10¹⁹ at 900 K, and the second set's often at heavier doping and lower temperature too. Those values hang on the gap, and on giving electrons and holes the same relaxation time. r²SCAN usually makes a gap too narrow. HSE06 gives these bands a gap of 0.75 eV.", "The bands have a gap of 0.52 eV, against a gap of 0.75 eV without spin–orbit coupling.", "Within 0.3 eV of their top, the valence bands have maxima at a point near k = (0.32, 0, 1) (4 valleys, in one spin–orbit branch) and at a point near k = (0.31, 0, 0.99) (4 valleys, in one spin–orbit branch, 0.30 eV lower). Here k is in the reciprocal axes of the conventional cell. Valleys with a barrier of under 15 meV between them count as one. Where the coupling parts the spins, a valley that is named for a point may lie beside it.", "A null Seebeck coefficient at one doping is where the Fermi level would lie over 0.5 eV beyond the gap, which wasn't calculated.", "The highest power factor is sought among the dopings of 10¹⁷ to 10²¹ per cm³ that give the coefficient the carriers' own sign, and leave the Fermi level within 0.5 eV of the gap. At 300, 600 and 900 K it is still rising at one of those limits. At 300 and 600 K its coefficient is under 100 μV/K in size, so the carriers' own conduction of heat would leave a poor thermoelectric.", "The remaining notes are on the crystal's structure and ground state.", "The crystal lies 60 meV per atom above another structure of this formula, a measured one (COD 2106407) in space group P-62m.", "At its size, the gap in r²SCAN is typically 20 to 40% too narrow, by our tests, and can be under half the real one."]}, "run_times": {"this_property": ["r²SCAN+SOC single point with band energies, 2 runs (4 atoms, 400 k-points): 21 s (bands at 30 k-points) and 22 s (bands at 100 k-points) on 4 vCPUs (Intel Xeon).", "r²SCAN+SOC single point with band energies, 2 runs (4 atoms, 400 k-points): 11 s (bands at 257 k-points) and 16 s (bands at 261 k-points) on 16 vCPUs (Intel Xeon).", "BoltzTraP2, band interpolation and Boltzmann transport (4 atoms, 8 bands, 612 irreducible k-points): 50 s on 4 vCPUs (AMD EPYC).", "BoltzTraP2, band interpolation and search for valleys (4 atoms, 8 bands, 612 irreducible k-points): 43 s on 4 vCPUs (AMD EPYC).", "Together these used 16 vCPU-minutes."]}}